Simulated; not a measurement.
{"material": "amorphous Zr₄₇La₂₈Y₂₅ oxide", "family": "amorphous high-κ oxides", "design": {"base": "Zr", "second": "Y", "second_percent": 25, "third": "La", "third_percent": 28, "fourth": null, "fourth_percent": 0, "nitrogen": 0}, "nominal_atomic_percent": {"La": 10.24, "O": 63.44, "Y": 9.14, "Zr": 17.18}, "method": "One cell of this glass, which learned potentials quenched from the melt and DFT then relaxed. One cell's values scatter about the glass's. Springs kept the hot anions from pairing. So fast a quench leaves more disorder than a real glass has, and the composition may really crystallise or unmix. VASP then calculated the cells in r²SCAN+rVV10 at one k-point, without spin. A cell counts as relaxed if no force is over 0.15 eV/Å. A learned potential proposes how the ions follow a strain or a field, and directions in which it slides are pinned. That can leave one cell's modulus a fifth too high. The moduli are Voigt's averages, an upper bound. Neighbours are counted within 1.32 times the cation's usual distance to its three nearest anions, and their means are over the cations. The mean bond length averages each kind of bond's median. The formation energy is from the elements' crystals and molecules, whose runs had their own cutoff and k-meshes, with no correction. The electrons' responses are plain r²SCAN's. The spectrum is of independent electrons on a finer mesh, with the empty bands raised by HSE06's shift. Tauc's line is fitted where α is 30,000 to 200,000 per cm, and no gap is given where it ends well below the cells' lowest transitions. The index is at 633 nm, from ε∞ in a finite field, with that spectrum's dispersion.", "check_against_measurements": {"summary": "Against measurements on dense films and bulk glasses of oxides and oxynitrides, this method's mean error, and its root-mean-square error in a change, were: density 1% low and 5% (45 cases); Young's modulus 18% low and 21% (29 cases); index 1% high and 3% (34 cases); dielectric constant κ 3% low and 37% (76 cases); Tauc gap 13% low and 23% (31 cases, and 1 with no value). Over amorphous materials of all sorts, they were 1% high and 2% for 50 bond lengths, and 1% high and 13% for 53 coordination numbers. No formation energy or thermal conductivity was compared.", "properties": {"density": {"bar": "met", "least_change_taken_as_resolved": "12%"}, "Young's modulus": {"bar": "missed, with an error in a change of 21% (23% among films), against a bar of 11% and 64% for predicting no change", "least_change_taken_as_resolved": "26%"}, "refractive index": {"bar": "missed, with an error in a change of 4.1% among films, against a bar of 3.5% and 19% for predicting no change", "least_change_taken_as_resolved": "7%"}, "dielectric constant κ": {"bar": "missed, with an error in a change of 37% (45% among films), against a bar of 15% and 90% for predicting no change", "least_change_taken_as_resolved": "57%"}, "Tauc gap": {"bar": "missed, with an error in a change of 23%, against a bar of 9% and 39% for predicting no change", "least_change_taken_as_resolved": "26%"}, "mean bond length": {"bar": "missed, with an error in a change of 2.7% among films, against a bar of 2% and 22% for predicting no change", "least_change_taken_as_resolved": "4%"}, "mean coordination number": {"bar": "missed, with an error in a change of 13% (15% among films), against a bar of 10% and 69% for predicting no change", "least_change_taken_as_resolved": "17%"}}}, "known_limit": "In the comparison with measurements, five of nine films with much La or Zr had a calculated κ of 1.6 to 1.8 times the measured one, though two of LaLuO₃ had a third too little. So a rise in κ that comes from adding either may not be real.", "atoms_in_the_cell": {"La": 11, "O": 66, "Y": 9, "Zr": 18}, "density_g_per_cm3": 5.637, "youngs_modulus_gpa": 105.098, "mean_coordination": 6.526, "mean_bond_length_angstrom": 2.284, "formation_energy_ev_per_atom": -3.729, "bulk_modulus_gpa": 101.132, "shear_modulus_gpa": 39.606, "failures": [], "structure_from_the_learned_potential": {"cubic_cell_side_angstrom": 11.434, "positions_angstrom": {"La": [[6.589, 1.616, 4.441], [4.69, 5.882, 10.44], [6.96, 3.241, 8.342], [2.517, 6.977, 2.489], [0.831, 5.817, 10.644], [6.893, 2.093, 0.462], [3.536, 0.919, 6.297], [6.58, 10.194, 6.794], [10.049, 8.079, 8.167], [3.366, 0.56, 2.333], [0.046, 10.998, 2.777]], "O": [[1.075, 11.316, 7.118], [2.342, 8.567, 6.827], [10.685, 9.805, 9.676], [11.162, 8.312, 5.806], [4.33, 2.581, 4.25], [5.746, 0.937, 6.516], [9.326, 4.326, 4.5], [8.476, 1.795, 10.134], [9.044, 4.474, 9.103], [8.024, 7.217, 9.095], [9.449, 2.608, 7.357], [6.05, 11.119, 0.168], [10.27, 6.948, 10.397], [4.511, 2.275, 1.014], [1.843, 2.469, 2.689], [2.416, 7.431, 0.251], [5.274, 1.806, 9.681], [10.71, 0.956, 8.76], [4.008, 10.719, 8.092], [4.594, 8.989, 10.368], [0.938, 4.588, 6.004], [3.385, 4.13, 9.618], [3.186, 6.043, 6.198], [5.2, 8.135, 7.409], [3.677, 9.638, 1.952], [5.965, 5.301, 8.444], [8.946, 10.989, 7.287], [4.501, 5.81, 1.361], [4.861, 7.635, 3.559], [0.369, 3.88, 8.668], [7.875, 2.442, 2.586], [8.905, 1.314, 4.967], [5.378, 0.193, 3.058], [0.919, 10.096, 0.713], [0.003, 6.772, 1.403], [2.924, 6.675, 9.005], [10.756, 10.721, 5.038], [10.685, 3.947, 11.269], [5.799, 6.251, 5.654], [8.668, 5.835, 1.251], [2.056, 11.092, 4.3], [3.575, 3.271, 6.77], [0.186, 6.409, 7.621], [8.438, 6.808, 3.765], [10.582, 1.489, 1.976], [7.289, 10.053, 4.401], [0.957, 1.727, 10.851], [0.376, 6.05, 4.014], [6.811, 10.3, 9.217], [11.368, 2.315, 4.885], [10.19, 9.137, 2.601], [8.626, 9.692, 11.289], [6.01, 4.734, 3.439], [11.014, 4.043, 2.609], [4.682, 9.74, 5.227], [6.686, 7.042, 11.274], [8.333, 5.601, 6.672], [3.178, 0.045, 10.846], [6.921, 4.256, 10.861], [2.897, 4.878, 3.884], [6.445, 3.656, 5.874], [2.08, 4.128, 0.652], [1.922, 9.278, 9.641], [6.655, 8.768, 1.824], [8.126, 8.325, 6.583], [2.227, 8.087, 4.483]], "Y": [[10.289, 4.545, 6.924], [0.938, 11.21, 9.551], [2.318, 4.732, 7.871], [6.496, 6.557, 2.051], [3.191, 2.395, 10.711], [9.167, 8.921, 4.593], [4.011, 3.916, 2.285], [8.897, 11.142, 9.518], [10.542, 8.718, 0.358]], "Zr": [[4.514, 4.365, 5.38], [7.514, 5.179, 4.843], [1.042, 3.872, 4.117], [2.809, 9.387, 0.124], [10.302, 2.832, 9.536], [5.602, 9.642, 3.317], [10.267, 0.843, 6.547], [3.405, 8.579, 8.537], [6.872, 6.825, 7.487], [1.134, 6.764, 5.791], [6.745, 9.18, 11.269], [10.126, 5.972, 2.653], [1.16, 9.911, 5.676], [4.196, 7.775, 5.483], [8.355, 5.776, 10.603], [5.022, 11.273, 9.804], [9.647, 2.501, 3.539], [0.475, 2.864, 1.037]]}}, "structure_relaxed_by_dft": {"cubic_cell_side_angstrom": 11.398, "positions_angstrom": {"La": [[6.578, 1.564, 4.456], [4.666, 5.871, 10.425], [6.894, 3.177, 8.273], [2.467, 6.927, 2.474], [0.843, 5.795, 10.592], [6.874, 2.077, 0.466], [3.54, 0.911, 6.273], [6.565, 10.163, 6.773], [10.004, 8.049, 8.14], [3.351, 0.57, 2.339], [0.02, 10.972, 2.763]], "O": [[1.123, 11.291, 7.077], [2.31, 8.514, 6.807], [10.683, 9.776, 9.635], [11.11, 8.282, 5.79], [4.297, 2.533, 4.249], [5.786, 0.985, 6.604], [9.328, 4.358, 4.482], [8.435, 1.776, 10.082], [8.998, 4.463, 9.054], [7.956, 7.219, 9.095], [9.389, 2.591, 7.328], [6.044, 11.076, 0.158], [10.229, 6.92, 10.358], [4.501, 2.277, 1.0], [1.798, 2.424, 2.668], [2.438, 7.395, 0.235], [5.26, 1.803, 9.653], [10.685, 0.956, 8.704], [3.966, 10.687, 8.077], [4.594, 8.946, 10.322], [0.935, 4.583, 5.984], [3.37, 4.12, 9.599], [3.185, 6.024, 6.162], [5.175, 8.115, 7.377], [3.681, 9.605, 1.959], [5.934, 5.269, 8.421], [8.939, 10.917, 7.25], [4.488, 5.794, 1.369], [4.877, 7.616, 3.552], [0.374, 3.852, 8.632], [7.817, 2.492, 2.618], [8.89, 1.299, 4.926], [5.391, 0.212, 3.003], [0.944, 10.043, 0.774], [0.041, 6.744, 1.391], [2.899, 6.646, 8.964], [10.73, 10.681, 5.012], [10.614, 3.937, 11.22], [5.776, 6.228, 5.638], [8.661, 5.835, 1.255], [2.046, 11.08, 4.277], [3.568, 3.244, 6.755], [0.18, 6.385, 7.613], [8.379, 6.803, 3.758], [10.501, 1.49, 1.941], [7.256, 10.066, 4.397], [0.959, 1.703, 10.823], [0.394, 6.037, 3.991], [6.798, 10.255, 9.184], [11.325, 2.305, 4.9], [10.174, 9.045, 2.606], [8.624, 9.662, 11.25], [5.955, 4.719, 3.45], [10.969, 4.039, 2.59], [4.645, 9.754, 5.204], [6.66, 7.005, 11.258], [8.302, 5.588, 6.651], [3.182, 0.04, 10.829], [6.89, 4.238, 10.875], [2.884, 4.842, 3.865], [6.431, 3.635, 5.85], [2.051, 4.125, 0.655], [1.919, 9.242, 9.634], [6.655, 8.755, 1.802], [8.083, 8.287, 6.558], [2.218, 8.092, 4.463]], "Y": [[10.242, 4.523, 6.892], [0.973, 11.187, 9.469], [2.313, 4.709, 7.846], [6.479, 6.55, 2.062], [3.176, 2.392, 10.685], [9.122, 8.907, 4.597], [4.043, 3.906, 2.292], [8.891, 11.099, 9.478], [10.53, 8.676, 0.352]], "Zr": [[4.501, 4.354, 5.362], [7.49, 5.169, 4.823], [1.03, 3.85, 4.099], [2.817, 9.354, 0.137], [10.239, 2.828, 9.489], [5.584, 9.625, 3.277], [10.247, 0.845, 6.508], [3.385, 8.548, 8.506], [6.831, 6.799, 7.47], [1.124, 6.747, 5.788], [6.743, 9.125, 11.192], [10.099, 5.993, 2.669], [1.165, 9.872, 5.632], [4.181, 7.769, 5.453], [8.326, 5.741, 10.579], [5.015, 11.239, 9.774], [9.601, 2.519, 3.512], [0.452, 2.862, 1.017]]}}, "run_times": ["melt and quench on the learned potential PET-MAD-S 1.6 (with VASP's single points, to correct its pressure), 6 runs (101 to 104 atoms): 3,866 to 8,899 s each on 4 vCPUs (AMD EPYC, Intel Xeon).", "r²SCAN+rVV10 relaxation in VASP, 6 runs (101 to 104 atoms): 620 to 2,541 s each on 16 vCPUs (AMD EPYC).", "r²SCAN response to a field in VASP, 4 runs (101 to 104 atoms): 1,755 to 3,298 s each on 16 vCPUs (AMD EPYC, Intel Xeon).", "r²SCAN+rVV10 force constants in VASP, 4 runs (101 to 104 atoms): 707 to 1,057 s each on 16 vCPUs (AMD EPYC, Intel Xeon).", "r²SCAN+rVV10 elastic constants in VASP, 6 runs (101 to 104 atoms): 1,125 to 2,900 s each on 16 vCPUs (AMD EPYC).", "HSE06 levels in VASP, 4 runs (101 to 104 atoms): 381 to 1,314 s each on 16 vCPUs (AMD EPYC).", "r²SCAN optical spectrum in VASP, 4 runs (101 to 104 atoms): 1,445 to 1,933 s each on 16 vCPUs (AMD EPYC, Intel Xeon)."]}